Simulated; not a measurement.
{"formula": "Sr3PtO6", "space_group": "R-3", "property": "phonon spectrum", "method": {"name": "harmonic phonons by finite displacements in r²SCAN", "program": "The DFT code for the forces and phonopy 4.13 for the interpolation, with our own scripts for the force constants and sums", "known_error": "In our tests on crystals that r²SCAN makes magnetic metals, the highest optical frequency at Γ, without any longitudinal shift, was typically 4% from the measured one and at worst 19% (12 crystals), but it gave a stable ferromagnet (hcp Co) a large imaginary mode in two programs."}, "notes": ["The force constants are from frozen waves at 4 distinct wavevectors, on a superlattice that is at least 13 Å across.", "The electrons are smeared by 0.15 eV, which weakens any anomaly that comes from the Fermi surface.", "The sums over the modes are given whether or not the crystal survives to each temperature, and leave out anharmonicity, thermal expansion, the electrons' part and the spins' part.", "The k-points can move a metal's low modes far: in our tests a denser mesh raised one by half in one metal, and made a large imaginary one real in another.", "The spectrum is that of this magnetic state, and weak moments that the real metal lacks could hide an instability.", "An instability that the Fermi surface causes between the calculated wavevectors could be missed, as could a weak one to a uniform strain.", "The Debye temperature is that of a Debye spectrum with the same mean frequency, and can lie far from the usual one, which rests on the sound waves.", "The dispersion's lines are in the reciprocal axes of the conventional cell, and run from Γ up to the wave that doubles the primitive cell. A point with * is interpolated, which is least sure for the lowest branches, and can make a real mode imaginary.", "Wavevectors q are in the reciprocal axes of the conventional cell.", "The values leave out spin–orbit coupling.", "The remaining notes are on the crystal's structure and ground state.", "Without a U, r²SCAN can turn an insulating oxide or halide with moments into a metal.", "The magnetic orders were compared without spin–orbit coupling, which is strong on Pt, and can change which is lowest.", "r²SCAN can give a metal moments that are too large, or that the real one lacks, and can choose the wrong order."], "caution": "Some of these results are doubtful; see the notes after them.", "structure": {"cell": {"a": 9.88, "c": 11.34}, "sites": [["Sr", "18f", 0.0409, 0.2696, 0.2014], ["Pt", "3a", 0, 0, 0], ["Pt", "3b", 0, 0, 0.5], ["O", "18f", 0.0266, 0.175, 0.9006], ["O", "18f", 0.0264, 0.1779, 0.405]], "relaxed_in": "r²SCAN", "starting_structure": "a calculated one from the Alexandria database"}, "values": {"has_imaginary_modes": false, "highest_frequency_cm-1": 649, "optical_frequencies_at_gamma_cm-1": [82, 90, 90, 110, 114, 114, 116, 116, 128, 129, 143, 143, 160, 162, 167, 167, 173, 173, 182, 182, 191, 205, 205, 220, 220, 225, 301, 301, 302, 322, 322, 330, 349, 350, 359, 366, 366, 373, 380, 380, 381, 397, 397, 423, 423, 436, 436, 536, 540, 540, 543, 543, 546, 547, 565, 565, 649], "frequencies_at_zone_boundary_cm-1": {"q = (1/2, 0, 1/2)": [49, 55, 62, 67, 86, 97, 104, 110, 111, 115, 120, 124, 128, 135, 138, 141, 158, 162, 167, 171, 179, 181, 185, 191, 205, 212, 216, 222, 222, 297, 302, 308, 312, 314, 333, 347, 349, 360, 364, 365, 376, 376, 380, 383, 395, 412, 414, 418, 444, 458, 491, 500, 538, 542, 547, 555, 558, 559, 627, 631], "q = (0, 1/2, 1)": [61, 68, 70, 78, 81, 81, 99, 107, 111, 114, 125, 128, 133, 140, 142, 145, 150, 156, 158, 166, 167, 179, 186, 199, 206, 209, 217, 218, 221, 297, 301, 305, 314, 318, 333, 347, 349, 359, 366, 368, 369, 375, 384, 390, 392, 410, 418, 423, 436, 442, 457, 498, 534, 544, 552, 569, 573, 576, 618, 633], "q = (0, 0, 3/2)": [67, 67, 76, 76, 85, 104, 108, 108, 114, 115, 115, 124, 124, 125, 147, 153, 153, 161, 161, 169, 170, 170, 179, 179, 210, 210, 218, 218, 221, 295, 304, 304, 313, 313, 336, 343, 350, 358, 358, 372, 372, 376, 381, 384, 402, 402, 414, 414, 448, 448, 453, 453, 531, 543, 562, 589, 589, 603, 603, 609]}, "dispersion_cm-1": {"(ζ, 0, 0)": {"ζ = 0": [0, 0, 0, 82, 90, 90, 110, 114, 114, 116, 116, 128, 129, 143, 143, 160, 162, 167, 167, 173, 173, 182, 182, 191, 205, 205, 220, 220, 225, 301, 301, 302, 322, 322, 330, 349, 350, 359, 366, 366, 373, 380, 380, 381, 397, 397, 423, 423, 436, 436, 536, 540, 540, 543, 543, 546, 547, 565, 565, 649], "ζ = 3/4*": [58, 63, 67, 77, 85, 89, 103, 107, 112, 117, 123, 125, 128, 133, 139, 143, 156, 161, 163, 167, 173, 179, 183, 188, 207, 211, 219, 220, 221, 297, 302, 304, 313, 316, 333, 347, 352, 362, 363, 369, 373, 376, 379, 382, 399, 409, 413, 419, 442, 452, 461, 484, 535, 537, 559, 565, 576, 584, 619, 626], "ζ = 3/2": [61, 68, 70, 78, 81, 81, 99, 107, 111, 114, 125, 128, 133, 140, 142, 145, 150, 156, 158, 166, 167, 179, 186, 199, 206, 209, 217, 218, 221, 297, 301, 305, 314, 318, 333, 347, 349, 359, 366, 368, 369, 375, 384, 390, 392, 410, 418, 423, 436, 442, 457, 498, 534, 544, 552, 569, 573, 576, 618, 633]}, "(ζ, ζ, 0)": {"ζ = 0": [0, 0, 0, 82, 90, 90, 110, 114, 114, 116, 116, 128, 129, 143, 143, 160, 162, 167, 167, 173, 173, 182, 182, 191, 205, 205, 220, 220, 225, 301, 301, 302, 322, 322, 330, 349, 350, 359, 366, 366, 373, 380, 380, 381, 397, 397, 423, 423, 436, 436, 536, 540, 540, 543, 543, 546, 547, 565, 565, 649], "ζ = 1/3*": [45, 57, 72, 80, 86, 93, 96, 106, 110, 114, 120, 126, 129, 135, 143, 146, 153, 157, 164, 167, 177, 180, 184, 193, 207, 210, 218, 219, 221, 297, 302, 305, 314, 319, 333, 345, 350, 361, 364, 366, 372, 376, 381, 388, 398, 409, 415, 420, 442, 448, 464, 498, 537, 544, 552, 560, 567, 576, 610, 638], "ζ = 1/2": [61, 68, 70, 78, 81, 81, 99, 107, 111, 114, 125, 128, 133, 140, 142, 145, 150, 156, 158, 166, 167, 179, 186, 199, 206, 209, 217, 218, 221, 297, 301, 305, 314, 318, 333, 347, 349, 359, 366, 368, 369, 375, 384, 390, 392, 410, 418, 423, 436, 442, 457, 498, 534, 544, 552, 569, 573, 576, 618, 633]}, "(0, 0, ζ)": {"ζ = 0": [0, 0, 0, 82, 90, 90, 110, 114, 114, 116, 116, 128, 129, 143, 143, 160, 162, 167, 167, 173, 173, 182, 182, 191, 205, 205, 220, 220, 225, 301, 301, 302, 322, 322, 330, 349, 350, 359, 366, 366, 373, 380, 380, 381, 397, 397, 423, 423, 436, 436, 536, 540, 540, 543, 543, 546, 547, 565, 565, 649], "ζ = 3/4*": [47, 47, 67, 84, 84, 84, 105, 105, 112, 119, 119, 126, 133, 133, 133, 158, 158, 162, 166, 166, 173, 182, 182, 184, 208, 208, 220, 220, 223, 298, 303, 303, 313, 313, 331, 350, 358, 364, 364, 367, 372, 375, 375, 380, 400, 400, 416, 416, 454, 454, 481, 481, 531, 537, 559, 559, 561, 601, 601, 634], "ζ = 3/2": [67, 67, 76, 76, 85, 104, 108, 108, 114, 115, 115, 124, 124, 125, 147, 153, 153, 161, 161, 169, 170, 170, 179, 179, 210, 210, 218, 218, 221, 295, 304, 304, 313, 313, 336, 343, 350, 358, 358, 372, 372, 376, 381, 384, 402, 402, 414, 414, 448, 448, 453, 453, 531, 543, 562, 589, 589, 603, 603, 609]}}, "density_of_states": {"bin_width_cm-1": 40, "percent_of_modes": [1, 6, 11, 12, 11, 8, 0, 8, 6, 12, 6, 4, 2, 6, 4, 3, 0]}, "mean_frequency_cm-1": 289, "mean_frequency_by_element_cm-1": {"Sr": 140, "Pt": 195, "O": 380}, "debye_temperature_of_the_mean_frequency_K": 555, "widest_gap_cm-1": 70, "branch_groups": [{"branches": 29, "range_cm-1": [0, 225], "kinetic_energy_percent": {"Sr": 60, "O": 24, "Pt": 16}}, {"branches": 5, "range_cm-1": [295, 322], "kinetic_energy_percent": {"O": 95}}, {"branches": 1, "range_cm-1": [330, 336], "kinetic_energy_percent": {"O": 95}}, {"branches": 13, "range_cm-1": [343, 423], "kinetic_energy_percent": {"O": 93}}, {"branches": 12, "range_cm-1": [431, 649], "kinetic_energy_percent": {"O": 95}}], "zero_point_energy_meV_per_atom": 53.8, "vibrational_free_energy_meV_per_atom": {"50 K": 54, "100 K": 51, "200 K": 39, "298 K": 19, "600 K": -83, "1000 K": -274}, "vibrational_entropy_J_per_K_mol_atoms": {"50 K": 2.0, "100 K": 6.8, "200 K": 16.2, "298 K": 23.9, "600 K": 39.6, "1000 K": 51.9}, "isochoric_heat_capacity_J_per_K_mol_atoms": {"50 K": 4.2, "100 K": 10.0, "200 K": 17.3, "298 K": 20.7, "600 K": 23.7, "1000 K": 24.5}, "isochoric_specific_heat_at_298_K_J_per_g_K": 0.373, "mean_on_site_force_constant_N_per_m": {"Sr": 118, "Pt": 710, "O": 153}, "rms_displacement_along_one_axis_at_298_K_Å": {"Sr": 0.089, "Pt": 0.068, "O": 0.096}, "rms_displacement_along_one_axis_at_0_K_Å": {"Sr": 0.04, "Pt": 0.027, "O": 0.059}, "rms_displacement_by_axis_at_298_K_Å": {"Sr": {"c": 0.098, "perpendicular to c": 0.083}, "Pt": {"c": 0.074, "perpendicular to c": 0.064}, "O": {"c": 0.102, "perpendicular to c": 0.092}}}, "ground_state": {"method": "r²SCAN", "program": "dft", "energy_above_hull_meV_per_atom": 63, "magnetic_order": "ferromagnetic"}, "notes_on_the_results": {"notes": ["The zone's boundary is listed only where a wave doubles the cell. The softest mode there has 54% of its kinetic energy on Sr, 32% on Pt and 15% on O.", "It's calculated as a metal, without LO–TO splitting, so if the real crystal has a gap, the top of each band of modes may be too low.", "The forces are those of its calculated ferromagnetic order at 0 K.", "The remaining notes are on the crystal's structure and ground state.", "Spin–orbit coupling takes the ground state's density of states at the Fermi level from 0.61 to 0.30 per eV per atom. So large a change may come from a sharp peak, and is then unreliable.", "By the formula's charges, its Pt has four 5d electrons, and in an octahedron spin–orbit coupling usually leaves such an ion with no moment (J = 0). So the real crystal may well have no moments on Pt, and no order of them. In our tests K₂OsBr₆ and Ba₂YIrO₆ kept their moments even with the coupling, though both are really non-magnetic (Warzanowski et al., doi:10.1103/PhysRevB.108.125120, 2023; and Hammerath et al., arXiv:1707.06027, 2017)."]}, "run_times": {"this_property": ["r²SCAN single point, 96 runs (spin-polarised): from 18 s (20 atoms, 128 k-points) to 2.3 min (40 atoms, 64 k-points) on 16 vCPUs (AMD EPYC), summing to 2.5 h.", "phonopy, phonon spectrum and thermal properties from given force constants (20 atoms): 2 s on 4 vCPUs (Intel Xeon).", "phonopy, phonon density of states from given force constants (20 atoms): 1 s on 4 vCPUs (Intel Xeon).", "phonopy, phonon dispersion from given force constants (20 atoms): 1 s on 4 vCPUs (AMD EPYC).", "Together these used 39 vCPU-hours."]}}